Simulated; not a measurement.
{"formula": "C16H20MnN6O8", "space_group": "P-1", "property": "magnetic ground state among collinear orders", "method": {"name": "r²SCAN+rVV10", "program": "dft", "known_error": "On insulators without a U in our tests, it told rightly whether a magnet has a net moment or is an antiferromagnet in 124 of 135, missed measured ordered moments by 0.4 μB on average, and gave an order to 9 of 22 that really have none. Its competing phases and elements may have used any of our builds. Put on one zero, their energies agreed within 0.13 meV per atom in nine of ten, but about one magnetic run in fifty ended in another state."}, "notes": ["The moments are spins alone, and a site's is that within a sphere whose radius is about 0.4 of its atom's shortest bond.", "Without a U, the gap in r²SCAN+rVV10 of a compound with moments on an open d shell can be several times too narrow."], "caution": "Some of these results are doubtful; see the notes after them.", "values": {"magnetic_order": "ferromagnetic", "kind_of_order_is_decided_in_this_method": false, "net_moment_μB_per_formula_unit": 5.0, "magnetisation_T": 0.13, "site_moments_μB": {"Mn": 4.19}}, "structure": {"cell": {"a": 7.42, "b": 7.49, "c": 8.773, "alpha": 84.75, "beta": 72.37, "gamma": 69.05}, "sites": [["Mn", "1a", 0, 0, 0], ["C", "2i", 0.0583, 0.2444, 0.4384], ["C", "2i", 0.109, 0.6522, 0.4438], ["C", "2i", 0.1371, 0.7105, 0.2842], ["C", "2i", 0.1518, 0.0234, 0.6408], ["C", "2i", 0.1932, 0.0773, 0.481], ["C", "2i", 0.2801, 0.8415, 0.6867], ["C", "2i", 0.3109, 0.5935, 0.155], ["C", "2i", 0.3698, 0.954, 0.3663], ["O", "2i", 0.1774, 0.4522, 0.7981], ["O", "2i", 0.2245, 0.1343, 0.0013], ["O", "2i", 0.2313, 0.7881, 0.8331], ["O", "2i", 0.4224, 0.9915, 0.2197], ["N", "2i", 0.0085, 0.871, 0.2435], ["N", "2i", 0.4393, 0.7311, 0.5794], ["N", "2i", 0.477, 0.7929, 0.4257], ["H", "2i", 0.0836, 0.291, 0.3154], ["H", "2i", 0.1687, 0.3756, 0.8939], ["H", "2i", 0.2009, 0.5657, 0.823], ["H", "2i", 0.2217, 0.5252, 0.471], ["H", "2i", 0.2746, 0.0989, 0.0959], ["H", "2i", 0.2583, 0.5124, 0.0911], ["H", "2i", 0.3747, 0.6842, 0.0675], ["H", "2i", 0.3505, 0.0882, 0.9115], ["H", "2i", 0.3983, 0.3018, 0.6535], ["H", "2i", 0.426, 0.4915, 0.2035]], "relaxed_in": "r²SCAN+rVV10", "starting_structure": "a measured one from the Crystallography Open Database"}, "ground_state": {"method": "r²SCAN+rVV10", "program": "dft", "energy_above_hull_meV_per_atom": 173}, "notes_on_the_results": {"notes": ["Its volume ends 7% smaller than in the measured structure from which it began. The calculation leaves out thermal and zero-point expansion.", "The magnetic order is undecided, since the lowest states are too close to rank with confidence. One of them has opposed spins and no net moment, and the values are for another. The spins lie 7.4 Å or more apart and hardly couple, so they would be paramagnetic at all but the lowest temperatures.", "This is the lowest state found from eight collinear starts. With the full k-points, and relaxed only where that promised a gain, the best other state, in which the share of Mn–Mn pairs that are opposed is none at 7.42 Å, all at 7.49 Å and all at 8.77 Å, lies within 0.1 meV per Mn of it.", "Holding a net 1 μB per Mn in place of 5 costs 1.8 eV with no atom moved, so that wasn't relaxed. Holding a net 3 μB per Mn in place of 5 costs 1.6 eV with no atom moved, so that wasn't relaxed."]}}